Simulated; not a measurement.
{"material": "amorphous Ga₀.₈Al₀.₂O₁.₀₉N₀.₂₇ on 4H-SiC", "family": "amorphous insulators on GaN and silicon carbide", "design": {"channel": "4H-SiC", "host": "Ga", "guest": "Al", "share": 0.2, "nitrogen": 0.2}, "what": "one periodic stack of amorphous Ga₀.₈Al₀.₂O₁.₀₉N₀.₂₇ and 4H-SiC(0001), with two interfaces", "formula": "Al10Ga40C120H24N16O63Si120", "method": "Quenched from the melt with the learned potential PET-MAD, and partly relaxed in r²SCAN with the channel's inner planes held. The barriers use this stack's line-up, HSE06 edges for the channel, and dielectric-dependent PBE0 edges for the vibrating glass. The channel is two mirrored halves, whose backs are capped with hydrogen and face each other across a gap.", "check_against_measurements": {"summary": "Barriers for holes were compared with 18 photoemission values from three groups, mostly of simple oxides on GaN. A change of insulator within one group's values was 0.63 eV off, against 1.03 eV for predicting no change, but among the metal oxides alone it was hardly better than predicting no change. Barriers for electrons failed the same check (1.6 eV off, no better than no change), and oxynitrides, the interface's own dipole and the other properties are unchecked.", "properties": {"barrier for holes": {"bar": "missed, with an error in a change of 0.63 eV, where 0.5 was allowed and predicting no change gives 1.03", "least_change_taken_as_resolved": "0.65 eV"}}, "failed": {"barrier for electrons": "an error in a change of 1.63 eV, against a bar of 0.50 and 1.60 for predicting no change"}}, "known_limit": "Against 12 measured cases on GaN and SiC, ten of this method's conduction edges were within about 0.8 eV, as often high as low. MgO's was about 3 eV too low, and that of an oxide of Al and Ti 1.5 eV too high. So a change in the barrier for electrons between insulators was no better than predicting none.", "caveats": ["By our own rule, a cell is partly crystallised if its cations' strongest Bragg peak is over half a perfect crystal's. Glassy ones have 0.15 to 0.4 of it, and some lie between.", "The hybrid's gaps of these glasses can miss those of real films by about 2 eV either way. Silica's is 9.9 eV against a measured 8.9 (Afanas'ev and Stesmans, 2000), and MgO's barriers on GaN are 2.3 eV for holes and 0.1 for electrons, against a measured 1.2 and 2.8 (Supardan and colleagues, 2019)."], "quench_ps": 13.8, "partly_crystallised": false, "strongest_bragg_peak_of_the_cations": 0.316, "barriers_ev": {"electrons": -1.179, "holes": 2.234}, "r2scan_gap_at_one_k_point_ev": 1.516, "largest_force_left_ev_angstrom": 0.085, "structure_from_learned_potential": {"lattice_angstrom": [[9.228, 5.328, 0.0], [-9.228, 5.328, 0.0], [0.0, 0.0, 45.247]], "sites_fractional": [["Si", 0.9973, 0.4999, 0.6052], ["Si", 0.1676, 0.8329, 0.6045], ["Si", 0.9916, 0.9942, 0.6068], ["Si", 0.1616, 0.3307, 0.6057], ["Si", 0.3286, 0.6643, 0.6052], ["Si", 0.3276, 0.1623, 0.6076], ["Si", 0.4946, 0.4978, 0.6064], ["Si", 0.6639, 0.8314, 0.6071], ["Si", 0.5054, 0.9998, 0.6054], ["Si", 0.6583, 0.329, 0.6051], ["Si", 0.835, 0.6686, 0.606], ["Si", 0.8336, 0.1699, 0.606], ["C", 0.1639, 0.6654, 0.5912], ["C", 0.3361, 0.0004, 0.5922], ["C", 0.1612, 0.1631, 0.593], ["C", 0.3287, 0.4978, 0.5917], ["C", 0.4977, 0.8298, 0.5921], ["C", 0.493, 0.3307, 0.5922], ["C", 0.6659, 0.6658, 0.5929], ["C", 0.8289, 0.0002, 0.5925], ["C", 0.6677, 0.1673, 0.591], ["C", 0.8297, 0.4991, 0.5924], ["C", 0.0002, 0.8333, 0.5914], ["C", 0.9984, 0.3337, 0.5917], ["Si", 0.1662, 0.6664, 0.5497], ["Si", 0.3342, 0.0007, 0.5504], ["Si", 0.1658, 0.1659, 0.5508], ["Si", 0.3325, 0.4994, 0.5501], ["Si", 0.4998, 0.8327, 0.5503], ["Si", 0.4982, 0.3325, 0.5505], ["Si", 0.6666, 0.6666, 0.5507], ["Si", 0.8324, 0.0001, 0.5506], ["Si", 0.667, 0.1666, 0.5498], ["Si", 0.8326, 0.5, 0.5503], ["Si", 1.0, 0.8335, 0.55], ["Si", 0.9996, 0.3332, 0.55], ["C", 0.1667, 0.5, 0.5362], ["C", 0.3333, 0.8333, 0.5362], ["C", 0.1667, 1.0, 0.5362], ["C", 0.3333, 0.3333, 0.5362], ["C", 0.5, 0.6667, 0.5362], ["C", 0.5, 0.1667, 0.5362], ["C", 0.6667, 0.5, 0.5362], ["C", 0.8333, 0.8333, 0.5362], ["C", 0.6667, 1.0, 0.5362], ["C", 0.8333, 0.3333, 0.5362], ["C", 0.0, 0.6667, 0.5362], ["C", 0.0, 0.1667, 0.5362], ["Si", 0.1667, 0.5, 0.4944], ["Si", 0.3333, 0.8333, 0.4944], ["Si", 0.1667, 1.0, 0.4944], ["Si", 0.3333, 0.3333, 0.4944], ["Si", 0.5, 0.6667, 0.4944], ["Si", 0.5, 0.1667, 0.4944], ["Si", 0.6667, 0.5, 0.4944], ["Si", 0.8333, 0.8333, 0.4944], ["Si", 0.6667, 1.0, 0.4944], ["Si", 0.8333, 0.3333, 0.4944], ["Si", 0.0, 0.6667, 0.4944], ["Si", 0.0, 0.1667, 0.4944], ["C", 0.1667, 0.6667, 0.4804], ["C", 0.3333, 0.0, 0.4804], ["C", 0.1667, 0.1667, 0.4804], ["C", 0.3333, 0.5, 0.4804], ["C", 0.5, 0.8333, 0.4804], ["C", 0.5, 0.3333, 0.4804], ["C", 0.6667, 0.6667, 0.4804], ["C", 0.8333, 0.0, 0.4804], ["C", 0.6667, 0.1667, 0.4804], ["C", 0.8333, 0.5, 0.4804], ["C", 0.0, 0.8333, 0.4804], ["C", 0.0, 0.3333, 0.4804], ["Si", 0.1667, 0.6667, 0.4387], ["Si", 0.3333, 0.0, 0.4387], ["Si", 0.1667, 0.1667, 0.4387], ["Si", 0.3333, 0.5, 0.4387], ["Si", 0.5, 0.8333, 0.4387], ["Si", 0.5, 0.3333, 0.4387], ["Si", 0.6667, 0.6667, 0.4387], ["Si", 0.8333, 0.0, 0.4387], ["Si", 0.6667, 0.1667, 0.4387], ["Si", 0.8333, 0.5, 0.4387], ["Si", 0.0, 0.8333, 0.4387], ["Si", 0.0, 0.3333, 0.4387], ["C", 1.0, 0.5, 0.4249], ["C", 0.1667, 0.8333, 0.4249], ["C", 0.0, 0.0, 0.4249], ["C", 0.1667, 0.3333, 0.4249], ["C", 0.3333, 0.6667, 0.4249], ["C", 0.3333, 0.1667, 0.4249], ["C", 0.5, 0.5, 0.4249], ["C", 0.6667, 0.8333, 0.4249], ["C", 0.5, 1.0, 0.4249], ["C", 0.6667, 0.3333, 0.4249], ["C", 0.8333, 0.6667, 0.4249], ["C", 0.8333, 0.1667, 0.4249], ["Si", 1.0, 0.5, 0.3831], ["Si", 0.1667, 0.8333, 0.3831], ["Si", 0.0, 0.0, 0.3831], ["Si", 0.1667, 0.3333, 0.3831], ["Si", 0.3333, 0.6667, 0.3831], ["Si", 0.3333, 0.1667, 0.3831], ["Si", 0.5, 0.5, 0.3831], ["Si", 0.6667, 0.8333, 0.3831], ["Si", 0.5, 1.0, 0.3831], ["Si", 0.6667, 0.3333, 0.3831], ["Si", 0.8333, 0.6667, 0.3831], ["Si", 0.8333, 0.1667, 0.3831], ["C", 0.1667, 0.6667, 0.3691], ["C", 0.3333, 0.0, 0.3691], ["C", 0.1667, 0.1667, 0.3691], ["C", 0.3333, 0.5, 0.3691], ["C", 0.5, 0.8333, 0.3691], ["C", 0.5, 0.3333, 0.3691], ["C", 0.6667, 0.6667, 0.3691], ["C", 0.8333, 0.0, 0.3691], ["C", 0.6667, 0.1667, 0.3691], ["C", 0.8333, 0.5, 0.3691], ["C", 0.0, 0.8333, 0.3691], ["C", 0.0, 0.3333, 0.3691], ["H", 0.1667, 0.6667, 0.3455], ["H", 0.3333, 0.0, 0.3455], ["H", 0.1667, 0.1667, 0.3455], ["H", 0.3333, 0.5, 0.3455], ["H", 0.5, 0.8333, 0.3455], ["H", 0.5, 0.3333, 0.3455], ["H", 0.6667, 0.6667, 0.3455], ["H", 0.8333, 0.0, 0.3455], ["H", 0.6667, 0.1667, 0.3455], ["H", 0.8333, 0.5, 0.3455], ["H", 0.0, 0.8333, 0.3455], ["H", 0.0, 0.3333, 0.3455], ["Si", 0.0074, 0.5069, 0.0004], ["Si", 0.1733, 0.8386, 0.0006], ["Si", 0.0073, 0.0049, 0.0], ["Si", 0.17, 0.3356, 0.0001], ["Si", 0.3397, 0.6718, 0.0012], ["Si", 0.3395, 0.1726, 0.9995], ["Si", 0.505, 0.5052, 0.0001], ["Si", 0.6724, 0.8393, 0.9997], ["Si", 0.5047, 0.0048, 0.9997], ["Si", 0.671, 0.3395, 0.9999], ["Si", 0.8382, 0.6722, 0.0007], ["Si", 0.8396, 0.175, 0.998], ["C", 0.1731, 0.6729, 0.0146], ["C", 0.3389, 0.0051, 0.0138], ["C", 0.1715, 0.1699, 0.014], ["C", 0.3378, 0.5033, 0.014], ["C", 0.506, 0.8391, 0.0138], ["C", 0.5049, 0.3388, 0.0139], ["C", 0.6706, 0.6717, 0.0137], ["C", 0.8389, 0.0061, 0.0127], ["C", 0.671, 0.1717, 0.0129], ["C", 0.8373, 0.5045, 0.0137], ["C", 0.0049, 0.8374, 0.014], ["C", 0.0037, 0.3373, 0.0139], ["Si", 0.1676, 0.6676, 0.0559], ["Si", 0.3343, 0.0009, 0.0555], ["Si", 0.1673, 0.1671, 0.0555], ["Si", 0.3339, 0.5002, 0.0557], ["Si", 0.5011, 0.8345, 0.0556], ["Si", 0.5007, 0.3341, 0.0556], ["Si", 0.667, 0.6674, 0.0556], ["Si", 0.8344, 0.0015, 0.0551], ["Si", 0.6676, 0.1676, 0.0552], ["Si", 0.8337, 0.5004, 0.0555], ["Si", 0.0008, 0.834, 0.0557], ["Si", 0.0002, 0.3335, 0.0554], ["C", 0.1667, 0.5, 0.0694], ["C", 0.3333, 0.8333, 0.0694], ["C", 0.1667, 1.0, 0.0694], ["C", 0.3333, 0.3333, 0.0694], ["C", 0.5, 0.6667, 0.0694], ["C", 0.5, 0.1667, 0.0694], ["C", 0.6667, 0.5, 0.0694], ["C", 0.8333, 0.8333, 0.0694], ["C", 0.6667, 1.0, 0.0694], ["C", 0.8333, 0.3333, 0.0694], ["C", 0.0, 0.6667, 0.0694], ["C", 0.0, 0.1667, 0.0694], ["Si", 0.1667, 0.5, 0.1113], ["Si", 0.3333, 0.8333, 0.1113], ["Si", 0.1667, 1.0, 0.1113], ["Si", 0.3333, 0.3333, 0.1113], ["Si", 0.5, 0.6667, 0.1113], ["Si", 0.5, 0.1667, 0.1113], ["Si", 0.6667, 0.5, 0.1113], ["Si", 0.8333, 0.8333, 0.1113], ["Si", 0.6667, 1.0, 0.1113], ["Si", 0.8333, 0.3333, 0.1113], ["Si", 0.0, 0.6667, 0.1113], ["Si", 0.0, 0.1667, 0.1113], ["C", 0.1667, 0.6667, 0.1252], ["C", 0.3333, 0.0, 0.1252], ["C", 0.1667, 0.1667, 0.1252], ["C", 0.3333, 0.5, 0.1252], ["C", 0.5, 0.8333, 0.1252], ["C", 0.5, 0.3333, 0.1252], ["C", 0.6667, 0.6667, 0.1252], ["C", 0.8333, 0.0, 0.1252], ["C", 0.6667, 0.1667, 0.1252], ["C", 0.8333, 0.5, 0.1252], ["C", 0.0, 0.8333, 0.1252], ["C", 0.0, 0.3333, 0.1252], ["Si", 0.1667, 0.6667, 0.167], ["Si", 0.3333, 0.0, 0.167], ["Si", 0.1667, 0.1667, 0.167], ["Si", 0.3333, 0.5, 0.167], ["Si", 0.5, 0.8333, 0.167], ["Si", 0.5, 0.3333, 0.167], ["Si", 0.6667, 0.6667, 0.167], ["Si", 0.8333, 0.0, 0.167], ["Si", 0.6667, 0.1667, 0.167], ["Si", 0.8333, 0.5, 0.167], ["Si", 0.0, 0.8333, 0.167], ["Si", 0.0, 0.3333, 0.167], ["C", 1.0, 0.5, 0.1807], ["C", 0.1667, 0.8333, 0.1807], ["C", 0.0, 0.0, 0.1807], ["C", 0.1667, 0.3333, 0.1807], ["C", 0.3333, 0.6667, 0.1807], ["C", 0.3333, 0.1667, 0.1807], ["C", 0.5, 0.5, 0.1807], ["C", 0.6667, 0.8333, 0.1807], ["C", 0.5, 1.0, 0.1807], ["C", 0.6667, 0.3333, 0.1807], ["C", 0.8333, 0.6667, 0.1807], ["C", 0.8333, 0.1667, 0.1807], ["Si", 1.0, 0.5, 0.2226], ["Si", 0.1667, 0.8333, 0.2226], ["Si", 0.0, 0.0, 0.2226], ["Si", 0.1667, 0.3333, 0.2226], ["Si", 0.3333, 0.6667, 0.2226], ["Si", 0.3333, 0.1667, 0.2226], ["Si", 0.5, 0.5, 0.2226], ["Si", 0.6667, 0.8333, 0.2226], ["Si", 0.5, 1.0, 0.2226], ["Si", 0.6667, 0.3333, 0.2226], ["Si", 0.8333, 0.6667, 0.2226], ["Si", 0.8333, 0.1667, 0.2226], ["C", 0.1667, 0.6667, 0.2365], ["C", 0.3333, 0.0, 0.2365], ["C", 0.1667, 0.1667, 0.2365], ["C", 0.3333, 0.5, 0.2365], ["C", 0.5, 0.8333, 0.2365], ["C", 0.5, 0.3333, 0.2365], ["C", 0.6667, 0.6667, 0.2365], ["C", 0.8333, 0.0, 0.2365], ["C", 0.6667, 0.1667, 0.2365], ["C", 0.8333, 0.5, 0.2365], ["C", 0.0, 0.8333, 0.2365], ["C", 0.0, 0.3333, 0.2365], ["H", 0.1667, 0.6667, 0.2602], ["H", 0.3333, 0.0, 0.2602], ["H", 0.1667, 0.1667, 0.2602], ["H", 0.3333, 0.5, 0.2602], ["H", 0.5, 0.8333, 0.2602], ["H", 0.5, 0.3333, 0.2602], ["H", 0.6667, 0.6667, 0.2602], ["H", 0.8333, 0.0, 0.2602], ["H", 0.6667, 0.1667, 0.2602], ["H", 0.8333, 0.5, 0.2602], ["H", 0.0, 0.8333, 0.2602], ["H", 0.0, 0.3333, 0.2602], ["Ga", 0.7266, 0.873, 0.735], ["O", 0.2206, 0.3605, 0.8689], ["Al", 0.8323, 0.3587, 0.8288], ["N", 0.412, 0.1408, 0.7964], ["Ga", 0.1572, 0.6792, 0.8279], ["Ga", 0.9169, 0.4529, 0.776], ["O", 0.765, 0.7305, 0.7532], ["Ga", 0.8931, 0.5525, 0.8769], ["N", 0.1044, 0.8809, 0.7524], ["O", 0.5079, 0.0067, 0.9629], ["O", 0.8862, 0.83, 0.8102], ["Ga", 0.266, 0.7532, 0.6718], ["N", 0.2818, 0.6773, 0.7994], ["O", 0.0176, 0.0045, 0.9633], ["O", 0.8764, 0.7075, 0.8585], ["Ga", 0.3621, 0.8526, 0.9311], ["O", 0.6884, 0.6813, 0.9194], ["N", 0.3601, 0.1469, 0.7267], ["O", 0.3198, 0.6579, 0.6417], ["O", 0.0789, 0.5777, 0.8644], ["O", 0.2011, 0.672, 0.9192], ["N", 0.5676, 0.4434, 0.7534], ["Ga", 0.0818, 0.2632, 0.8376], ["O", 0.9677, 0.5352, 0.8133], ["Ga", 0.5211, 0.6832, 0.9329], ["O", 0.1925, 0.8746, 0.8344], ["O", 0.5501, 0.7756, 0.7545], ["O", 0.5236, 0.3555, 0.9146], ["Ga", 0.0821, 0.6999, 0.7302], ["O", 0.8184, 0.3721, 0.6811], ["Al", 0.1874, 0.0088, 0.9386], ["Ga", 0.0048, 0.3559, 0.6682], ["Ga", 0.8608, 0.8464, 0.9352], ["O", 0.6415, 0.3083, 0.6404], ["O", 0.4239, 0.7484, 0.6934], ["O", 0.2446, 0.3968, 0.8151], ["Ga", 0.5173, 0.8447, 0.8714], ["O", 0.5108, 0.5078, 0.963], ["O", 0.7523, 0.8858, 0.6955], ["Ga", 0.574, 0.2766, 0.773], ["O", 0.6348, 0.2196, 0.738], ["O", 0.3416, 0.5174, 0.92], ["O", 0.1796, 0.4853, 0.6883], ["O", 0.166, 0.2113, 0.7367], ["Al", 0.3988, 0.5298, 0.8381], ["Ga", 0.6935, 0.0169, 0.9353], ["O", 0.928, 0.2508, 0.7111], ["N", 0.0227, 0.5182, 0.9632], ["O", 0.1901, 0.1681, 0.916], ["O", 0.8116, 0.6559, 0.6952], ["O", 0.3413, 0.0084, 0.9189], ["O", 0.5472, 0.5268, 0.8578], ["O", 0.8396, 0.6777, 0.9643], ["O", 0.1752, 0.8325, 0.6409], ["N", 0.5194, 0.011, 0.8553], ["Al", 0.3188, 0.5783, 0.7164], ["O", 0.9983, 0.5028, 0.6417], ["O", 0.1519, 0.337, 0.6426], ["O", 0.4186, 0.9501, 0.7485], ["N", 0.8598, 0.522, 0.9174], ["Ga", 0.3265, 0.4815, 0.6628], ["N", 0.3432, 0.1759, 0.9617], ["O", 0.6752, 0.8419, 0.9631], ["Al", 0.4736, 0.0616, 0.7151], ["Ga", 0.0292, 0.6777, 0.9379], ["Ga", 0.3923, 0.0552, 0.8336], ["Ga", 0.5444, 0.6005, 0.7697], ["Ga", 0.3381, 0.3417, 0.9417], ["O", 0.7006, 0.8541, 0.8581], ["O", 0.1789, 0.8464, 0.964], ["Ga", 0.2149, 0.4915, 0.7829], ["Ga", 0.9993, 0.2096, 0.7437], ["Ga", 0.3807, 0.7826, 0.7656], ["O", 0.54, 0.0085, 0.6412], ["O", 0.9085, 0.2532, 0.8402], ["N", 0.7237, 0.3659, 0.8605], ["N", 0.8647, 0.0196, 0.9156], ["O", 0.3055, 0.1397, 0.6432], ["N", 0.5276, 0.852, 0.9144], ["O", 0.4031, 0.4757, 0.7014], ["O", 0.025, 0.3545, 0.7718], ["N", 0.8421, 0.1821, 0.9595], ["O", 0.5487, 0.6309, 0.8103], ["Ga", 0.5488, 0.3693, 0.8725], ["O", 0.9677, 0.9693, 0.6419], ["Ga", 0.384, 0.3379, 0.7294], ["Ga", 0.8715, 0.9928, 0.8757], ["O", 0.0303, 0.8483, 0.9208], ["Ga", 0.3068, 0.0265, 0.7649], ["Al", 0.1864, 0.5147, 0.9449], ["O", 0.0608, 0.9453, 0.6884], ["Ga", 0.9386, 0.8699, 0.7713], ["N", 0.0517, 0.0693, 0.8548], ["Al", 0.2121, 0.983, 0.6643], ["Ga", 0.8105, 0.3271, 0.7203], ["Ga", 0.7101, 0.7007, 0.8381], ["Al", 0.6778, 0.1874, 0.6594], ["O", 0.4772, 0.4939, 0.6418], ["O", 0.3445, 0.6718, 0.9649], ["O", 0.8873, 0.0134, 0.7563], ["O", 0.3686, 0.6526, 0.861], ["Ga", 0.8709, 0.3632, 0.938], ["O", 0.0805, 0.6787, 0.6896], ["O", 0.048, 0.3783, 0.9152], ["Ga", 0.7442, 0.5677, 0.7313], ["N", 0.1749, 0.341, 0.9624], ["Ga", 0.6494, 0.1724, 0.8756], ["Ga", 0.5015, 0.1761, 0.9385], ["Ga", 0.0256, 0.8843, 0.8399], ["Al", 0.2191, 0.1924, 0.8778], ["Ga", 0.1545, 0.0396, 0.7219], ["O", 0.7427, 0.3159, 0.7942], ["O", 0.6675, 0.828, 0.6434], ["Ga", 0.5942, 0.8912, 0.674], ["O", 0.669, 0.1798, 0.9161], ["N", 0.8974, 0.5236, 0.7403], ["Ga", 0.0159, 0.1941, 0.9372], ["O", 0.2296, 0.6568, 0.7386], ["O", 0.375, 0.1988, 0.8617], ["O", 0.3273, 0.9455, 0.6875], ["O", 0.851, 0.6808, 0.6427], ["O", 0.6213, 0.0717, 0.692], ["Al", 0.8659, 0.8353, 0.6706], ["Ga", 0.6918, 0.5178, 0.9355], ["Ga", 0.2027, 0.5255, 0.8874], ["O", 0.3438, 0.5034, 0.7541], ["O", 0.6701, 0.3451, 0.9628], ["O", 0.8396, 0.1929, 0.6435], ["Ga", 0.8987, 0.5732, 0.6695]]}, "structure_after_r2scan": {"lattice_angstrom": [[9.228, 5.328, 0.0], [-9.228, 5.328, 0.0], [0.0, 0.0, 45.247]], "sites_fractional": [["Si", 0.9953, 0.4986, 0.6047], ["Si", 0.1655, 0.8304, 0.6042], ["Si", 0.9905, 0.9927, 0.6064], ["Si", 0.1603, 0.3288, 0.6051], ["Si", 0.3267, 0.662, 0.6051], ["Si", 0.3254, 0.1595, 0.6075], ["Si", 0.493, 0.4961, 0.6064], ["Si", 0.6629, 0.8295, 0.6069], ["Si", 0.5032, 0.9973, 0.6052], ["Si", 0.6567, 0.327, 0.6053], ["Si", 0.8329, 0.6665, 0.6057], ["Si", 0.8321, 0.1678, 0.6055], ["C", 0.1624, 0.6636, 0.5911], ["C", 0.3343, 0.9982, 0.5922], ["C", 0.1601, 0.1616, 0.5928], ["C", 0.3277, 0.4964, 0.5916], ["C", 0.4963, 0.8277, 0.5922], ["C", 0.4918, 0.329, 0.5925], ["C", 0.6642, 0.6641, 0.5929], ["C", 0.8277, 0.9985, 0.5924], ["C", 0.6659, 0.1655, 0.591], ["C", 0.8274, 0.4971, 0.5924], ["C", 0.9987, 0.8314, 0.5913], ["C", 0.9969, 0.3324, 0.5915], ["Si", 0.166, 0.6661, 0.5497], ["Si", 0.334, 0.0003, 0.5503], ["Si", 0.1656, 0.1656, 0.5506], ["Si", 0.3324, 0.4993, 0.5501], ["Si", 0.4996, 0.8322, 0.5502], ["Si", 0.498, 0.3322, 0.5506], ["Si", 0.6663, 0.6662, 0.5506], ["Si", 0.8321, 0.9998, 0.5504], ["Si", 0.6667, 0.1664, 0.5498], ["Si", 0.8321, 0.4996, 0.5503], ["Si", 0.9998, 0.8331, 0.55], ["Si", 0.9994, 0.333, 0.5498], ["C", 0.1667, 0.5, 0.5362], ["C", 0.3333, 0.8333, 0.5362], ["C", 0.1667, 1.0, 0.5362], ["C", 0.3333, 0.3333, 0.5362], ["C", 0.5, 0.6667, 0.5362], ["C", 0.5, 0.1667, 0.5362], ["C", 0.6667, 0.5, 0.5362], ["C", 0.8333, 0.8333, 0.5362], ["C", 0.6667, 1.0, 0.5362], ["C", 0.8333, 0.3333, 0.5362], ["C", 0.0, 0.6667, 0.5362], ["C", 0.0, 0.1667, 0.5362], ["Si", 0.1667, 0.5, 0.4944], ["Si", 0.3333, 0.8333, 0.4944], ["Si", 0.1667, 1.0, 0.4944], ["Si", 0.3333, 0.3333, 0.4944], ["Si", 0.5, 0.6667, 0.4944], ["Si", 0.5, 0.1667, 0.4944], ["Si", 0.6667, 0.5, 0.4944], ["Si", 0.8333, 0.8333, 0.4944], ["Si", 0.6667, 1.0, 0.4944], ["Si", 0.8333, 0.3333, 0.4944], ["Si", 0.0, 0.6667, 0.4944], ["Si", 0.0, 0.1667, 0.4944], ["C", 0.1667, 0.6667, 0.4804], ["C", 0.3333, 0.0, 0.4804], ["C", 0.1667, 0.1667, 0.4804], ["C", 0.3333, 0.5, 0.4804], ["C", 0.5, 0.8333, 0.4804], ["C", 0.5, 0.3333, 0.4804], ["C", 0.6667, 0.6667, 0.4804], ["C", 0.8333, 0.0, 0.4804], ["C", 0.6667, 0.1667, 0.4804], ["C", 0.8333, 0.5, 0.4804], ["C", 0.0, 0.8333, 0.4804], ["C", 0.0, 0.3333, 0.4804], ["Si", 0.1667, 0.6667, 0.4387], ["Si", 0.3333, 0.0, 0.4387], ["Si", 0.1667, 0.1667, 0.4387], ["Si", 0.3333, 0.5, 0.4387], ["Si", 0.5, 0.8333, 0.4387], ["Si", 0.5, 0.3333, 0.4387], ["Si", 0.6667, 0.6667, 0.4387], ["Si", 0.8333, 0.0, 0.4387], ["Si", 0.6667, 0.1667, 0.4387], ["Si", 0.8333, 0.5, 0.4387], ["Si", 0.0, 0.8333, 0.4387], ["Si", 0.0, 0.3333, 0.4387], ["C", 1.0, 0.5, 0.4249], ["C", 0.1667, 0.8333, 0.4249], ["C", 0.0, 0.0, 0.4249], ["C", 0.1667, 0.3333, 0.4249], ["C", 0.3333, 0.6667, 0.4249], ["C", 0.3333, 0.1667, 0.4249], ["C", 0.5, 0.5, 0.4249], ["C", 0.6667, 0.8333, 0.4249], ["C", 0.5, 1.0, 0.4249], ["C", 0.6667, 0.3333, 0.4249], ["C", 0.8333, 0.6667, 0.4249], ["C", 0.8333, 0.1667, 0.4249], ["Si", 1.0, 0.5, 0.3831], ["Si", 0.1667, 0.8333, 0.3831], ["Si", 0.0, 0.0, 0.3831], ["Si", 0.1667, 0.3333, 0.3831], ["Si", 0.3333, 0.6667, 0.3831], ["Si", 0.3333, 0.1667, 0.3831], ["Si", 0.5, 0.5, 0.3831], ["Si", 0.6667, 0.8333, 0.3831], ["Si", 0.5, 1.0, 0.3831], ["Si", 0.6667, 0.3333, 0.3831], ["Si", 0.8333, 0.6667, 0.3831], ["Si", 0.8333, 0.1667, 0.3831], ["C", 0.1667, 0.6667, 0.3691], ["C", 0.3333, 0.0, 0.3691], ["C", 0.1667, 0.1667, 0.3691], ["C", 0.3333, 0.5, 0.3691], ["C", 0.5, 0.8333, 0.3691], ["C", 0.5, 0.3333, 0.3691], ["C", 0.6667, 0.6667, 0.3691], ["C", 0.8333, 0.0, 0.3691], ["C", 0.6667, 0.1667, 0.3691], ["C", 0.8333, 0.5, 0.3691], ["C", 0.0, 0.8333, 0.3691], ["C", 0.0, 0.3333, 0.3691], ["H", 0.1667, 0.6667, 0.3455], ["H", 0.3333, 0.0, 0.3455], ["H", 0.1667, 0.1667, 0.3455], ["H", 0.3333, 0.5, 0.3455], ["H", 0.5, 0.8333, 0.3455], ["H", 0.5, 0.3333, 0.3455], ["H", 0.6667, 0.6667, 0.3455], ["H", 0.8333, 0.0, 0.3455], ["H", 0.6667, 0.1667, 0.3455], ["H", 0.8333, 0.5, 0.3455], ["H", 0.0, 0.8333, 0.3455], ["H", 0.0, 0.3333, 0.3455], ["Si", 0.0057, 0.5038, 0.0004], ["Si", 0.1715, 0.8354, 0.0006], ["Si", 0.0052, 0.0017, 0.0], ["Si", 0.1683, 0.3326, 0.0001], ["Si", 0.3379, 0.6692, 0.0011], ["Si", 0.3373, 0.1689, 0.9996], ["Si", 0.5033, 0.5023, 0.0001], ["Si", 0.6708, 0.8361, 0.9997], ["Si", 0.5029, 0.0015, 0.9999], ["Si", 0.6691, 0.3364, 1.0], ["Si", 0.8366, 0.669, 0.0007], ["Si", 0.8376, 0.1716, 0.9981], ["C", 0.1716, 0.6702, 0.0145], ["C", 0.3372, 0.0021, 0.0138], ["C", 0.1698, 0.1672, 0.014], ["C", 0.3363, 0.501, 0.0139], ["C", 0.5045, 0.8361, 0.0136], ["C", 0.5031, 0.336, 0.0137], ["C", 0.6693, 0.669, 0.0136], ["C", 0.8373, 0.0033, 0.0127], ["C", 0.6694, 0.169, 0.0129], ["C", 0.8359, 0.5018, 0.0137], ["C", 0.0034, 0.8348, 0.0139], ["C", 0.0023, 0.3347, 0.0139], ["Si", 0.1674, 0.6672, 0.0558], ["Si", 0.334, 0.0003, 0.0556], ["Si", 0.167, 0.1666, 0.0556], ["Si", 0.3336, 0.4998, 0.0556], ["Si", 0.5007, 0.8339, 0.0556], ["Si", 0.5003, 0.3337, 0.0555], ["Si", 0.6668, 0.6669, 0.0556], ["Si", 0.8341, 0.001, 0.0551], ["Si", 0.6673, 0.1671, 0.0552], ["Si", 0.8335, 0.5, 0.0555], ["Si", 0.0006, 0.8336, 0.0557], ["Si", 1.0, 0.333, 0.0554], ["C", 0.1667, 0.5, 0.0694], ["C", 0.3333, 0.8333, 0.0694], ["C", 0.1667, 1.0, 0.0694], ["C", 0.3333, 0.3333, 0.0694], ["C", 0.5, 0.6667, 0.0694], ["C", 0.5, 0.1667, 0.0694], ["C", 0.6667, 0.5, 0.0694], ["C", 0.8333, 0.8333, 0.0694], ["C", 0.6667, 1.0, 0.0694], ["C", 0.8333, 0.3333, 0.0694], ["C", 0.0, 0.6667, 0.0694], ["C", 0.0, 0.1667, 0.0694], ["Si", 0.1667, 0.5, 0.1113], ["Si", 0.3333, 0.8333, 0.1113], ["Si", 0.1667, 1.0, 0.1113], ["Si", 0.3333, 0.3333, 0.1113], ["Si", 0.5, 0.6667, 0.1113], ["Si", 0.5, 0.1667, 0.1113], ["Si", 0.6667, 0.5, 0.1113], ["Si", 0.8333, 0.8333, 0.1113], ["Si", 0.6667, 1.0, 0.1113], ["Si", 0.8333, 0.3333, 0.1113], ["Si", 0.0, 0.6667, 0.1113], ["Si", 0.0, 0.1667, 0.1113], ["C", 0.1667, 0.6667, 0.1252], ["C", 0.3333, 0.0, 0.1252], ["C", 0.1667, 0.1667, 0.1252], ["C", 0.3333, 0.5, 0.1252], ["C", 0.5, 0.8333, 0.1252], ["C", 0.5, 0.3333, 0.1252], ["C", 0.6667, 0.6667, 0.1252], ["C", 0.8333, 0.0, 0.1252], ["C", 0.6667, 0.1667, 0.1252], ["C", 0.8333, 0.5, 0.1252], ["C", 0.0, 0.8333, 0.1252], ["C", 0.0, 0.3333, 0.1252], ["Si", 0.1667, 0.6667, 0.167], ["Si", 0.3333, 0.0, 0.167], ["Si", 0.1667, 0.1667, 0.167], ["Si", 0.3333, 0.5, 0.167], ["Si", 0.5, 0.8333, 0.167], ["Si", 0.5, 0.3333, 0.167], ["Si", 0.6667, 0.6667, 0.167], ["Si", 0.8333, 0.0, 0.167], ["Si", 0.6667, 0.1667, 0.167], ["Si", 0.8333, 0.5, 0.167], ["Si", 0.0, 0.8333, 0.167], ["Si", 0.0, 0.3333, 0.167], ["C", 1.0, 0.5, 0.1807], ["C", 0.1667, 0.8333, 0.1807], ["C", 0.0, 0.0, 0.1807], ["C", 0.1667, 0.3333, 0.1807], ["C", 0.3333, 0.6667, 0.1807], ["C", 0.3333, 0.1667, 0.1807], ["C", 0.5, 0.5, 0.1807], ["C", 0.6667, 0.8333, 0.1807], ["C", 0.5, 1.0, 0.1807], ["C", 0.6667, 0.3333, 0.1807], ["C", 0.8333, 0.6667, 0.1807], ["C", 0.8333, 0.1667, 0.1807], ["Si", 1.0, 0.5, 0.2226], ["Si", 0.1667, 0.8333, 0.2226], ["Si", 0.0, 0.0, 0.2226], ["Si", 0.1667, 0.3333, 0.2226], ["Si", 0.3333, 0.6667, 0.2226], ["Si", 0.3333, 0.1667, 0.2226], ["Si", 0.5, 0.5, 0.2226], ["Si", 0.6667, 0.8333, 0.2226], ["Si", 0.5, 1.0, 0.2226], ["Si", 0.6667, 0.3333, 0.2226], ["Si", 0.8333, 0.6667, 0.2226], ["Si", 0.8333, 0.1667, 0.2226], ["C", 0.1667, 0.6667, 0.2365], ["C", 0.3333, 0.0, 0.2365], ["C", 0.1667, 0.1667, 0.2365], ["C", 0.3333, 0.5, 0.2365], ["C", 0.5, 0.8333, 0.2365], ["C", 0.5, 0.3333, 0.2365], ["C", 0.6667, 0.6667, 0.2365], ["C", 0.8333, 0.0, 0.2365], ["C", 0.6667, 0.1667, 0.2365], ["C", 0.8333, 0.5, 0.2365], ["C", 0.0, 0.8333, 0.2365], ["C", 0.0, 0.3333, 0.2365], ["H", 0.1667, 0.6667, 0.2602], ["H", 0.3333, 0.0, 0.2602], ["H", 0.1667, 0.1667, 0.2602], ["H", 0.3333, 0.5, 0.2602], ["H", 0.5, 0.8333, 0.2602], ["H", 0.5, 0.3333, 0.2602], ["H", 0.6667, 0.6667, 0.2602], ["H", 0.8333, 0.0, 0.2602], ["H", 0.6667, 0.1667, 0.2602], ["H", 0.8333, 0.5, 0.2602], ["H", 0.0, 0.8333, 0.2602], ["H", 0.0, 0.3333, 0.2602], ["Ga", 0.715, 0.8579, 0.7354], ["O", 0.2196, 0.3507, 0.8681], ["Al", 0.8215, 0.3427, 0.8289], ["N", 0.4003, 0.1256, 0.7962], ["Ga", 0.1463, 0.6657, 0.8281], ["Ga", 0.9068, 0.441, 0.7763], ["O", 0.7536, 0.7158, 0.7533], ["Ga", 0.8834, 0.5383, 0.877], ["N", 0.0923, 0.8679, 0.7521], ["O", 0.5052, 0.0014, 0.9629], ["O", 0.8755, 0.8159, 0.8104], ["Ga", 0.2566, 0.7454, 0.6715], ["N", 0.2667, 0.6654, 0.7986], ["O", 0.0141, 0.0, 0.9631], ["O", 0.8653, 0.6918, 0.8585], ["Ga", 0.3568, 0.8434, 0.9316], ["O", 0.6844, 0.6733, 0.9192], ["N", 0.3458, 0.1332, 0.7269], ["O", 0.3147, 0.6524, 0.6417], ["O", 0.0696, 0.5646, 0.8645], ["O", 0.1955, 0.664, 0.9187], ["N", 0.5544, 0.4299, 0.7538], ["Ga", 0.0733, 0.2488, 0.8377], ["O", 0.9566, 0.5207, 0.8137], ["Ga", 0.5173, 0.6754, 0.9328], ["O", 0.1816, 0.8616, 0.8342], ["O", 0.5385, 0.7611, 0.755], ["O", 0.5177, 0.346, 0.915], ["Ga", 0.0695, 0.6871, 0.7301], ["O", 0.818, 0.3641, 0.6814], ["Al", 0.1828, 0.0011, 0.9387], ["Ga", 0.9999, 0.3538, 0.6661], ["Ga", 0.8559, 0.8397, 0.9354], ["O", 0.6407, 0.3045, 0.6407], ["O", 0.4148, 0.7378, 0.6934], ["O", 0.234, 0.3819, 0.8148], ["Ga", 0.5081, 0.8312, 0.8714], ["O", 0.5075, 0.5026, 0.9628], ["O", 0.7421, 0.8744, 0.6959], ["Ga", 0.5624, 0.2643, 0.7731], ["O", 0.6214, 0.2126, 0.7371], ["O", 0.3369, 0.5106, 0.9196], ["O", 0.1687, 0.4755, 0.6879], ["O", 0.1526, 0.1969, 0.7376], ["Al", 0.3845, 0.5075, 0.8397], ["Ga", 0.6887, 0.0089, 0.9355], ["O", 0.9132, 0.2331, 0.7134], ["N", 0.02, 0.5129, 0.963], ["O", 0.1847, 0.1598, 0.9159], ["O", 0.7961, 0.6379, 0.6953], ["O", 0.3366, 0.9996, 0.9189], ["O", 0.5384, 0.5123, 0.8585], ["O", 0.8377, 0.6721, 0.964], ["O", 0.171, 0.8268, 0.6407], ["N", 0.5106, 0.9974, 0.8549], ["Al", 0.3062, 0.566, 0.7162], ["O", 0.9929, 0.5003, 0.6413], ["O", 0.1494, 0.3337, 0.642], ["O", 0.4104, 0.9394, 0.7483], ["N", 0.8534, 0.5124, 0.9175], ["Ga", 0.3212, 0.4748, 0.6625], ["N", 0.3392, 0.1692, 0.9615], ["O", 0.6734, 0.8371, 0.9629], ["Al", 0.4638, 0.0522, 0.7148], ["Ga", 0.0232, 0.6704, 0.9379], ["Ga", 0.3815, 0.041, 0.8336], ["Ga", 0.5312, 0.5856, 0.7704], ["Ga", 0.3336, 0.3337, 0.9419], ["O", 0.6917, 0.8411, 0.8581], ["O", 0.1757, 0.8408, 0.9638], ["Ga", 0.2043, 0.4788, 0.7834], ["Ga", 0.9861, 0.1943, 0.7454], ["Ga", 0.3694, 0.7702, 0.7651], ["O", 0.5386, 0.0037, 0.6409], ["O", 0.9005, 0.2396, 0.8403], ["N", 0.7143, 0.351, 0.8606], ["N", 0.8586, 0.0116, 0.9154], ["O", 0.3006, 0.1332, 0.6432], ["N", 0.5216, 0.8427, 0.9143], ["O", 0.3891, 0.4614, 0.7015], ["O", 0.0134, 0.341, 0.773], ["N", 0.8392, 0.1769, 0.9593], ["O", 0.5344, 0.6113, 0.8111], ["Ga", 0.5418, 0.3563, 0.8732], ["O", 0.9656, 0.9666, 0.6415], ["Ga", 0.3696, 0.3248, 0.7301], ["Ga", 0.8622, 0.9809, 0.8757], ["O", 0.0253, 0.8415, 0.9206], ["Ga", 0.2951, 0.0126, 0.7645], ["Al", 0.1832, 0.5085, 0.9448], ["O", 0.0504, 0.9342, 0.6881], ["Ga", 0.9263, 0.8542, 0.7716], ["N", 0.0429, 0.0567, 0.8548], ["Al", 0.2039, 0.9759, 0.664], ["Ga", 0.8016, 0.3145, 0.7205], ["Ga", 0.6974, 0.6853, 0.8384], ["Al", 0.6737, 0.1801, 0.6593], ["O", 0.4751, 0.493, 0.6419], ["O", 0.3408, 0.6676, 0.9645], ["O", 0.876, 0.997, 0.757], ["O", 0.3594, 0.6393, 0.8609], ["Ga", 0.8677, 0.357, 0.9386], ["O", 0.0709, 0.67, 0.6896], ["O", 0.0446, 0.3711, 0.9149], ["Ga", 0.7316, 0.5524, 0.7315], ["N", 0.1717, 0.335, 0.9621], ["Ga", 0.6377, 0.1575, 0.876], ["Ga", 0.4963, 0.1664, 0.9391], ["Ga", 0.0137, 0.8688, 0.8404], ["Al", 0.2122, 0.1797, 0.8778], ["Ga", 0.1395, 0.026, 0.7219], ["O", 0.7314, 0.3033, 0.7942], ["O", 0.6685, 0.8256, 0.6437], ["Ga", 0.586, 0.8821, 0.6741], ["O", 0.6609, 0.1677, 0.916], ["N", 0.8864, 0.5109, 0.7406], ["Ga", 0.011, 0.1855, 0.9376], ["O", 0.2188, 0.6461, 0.7381], ["O", 0.368, 0.1858, 0.8616], ["O", 0.3194, 0.9374, 0.6873], ["O", 0.8466, 0.6778, 0.6427], ["O", 0.6128, 0.0636, 0.692], ["Al", 0.8543, 0.8303, 0.6689], ["Ga", 0.6872, 0.5101, 0.9359], ["Ga", 0.1963, 0.5178, 0.8878], ["O", 0.3307, 0.4903, 0.7541], ["O", 0.6674, 0.3395, 0.9627], ["O", 0.8371, 0.1897, 0.6431], ["Ga", 0.8886, 0.5648, 0.6695]]}, "definitions": "The barrier for holes is the channel's valence edge less the insulator's, and that for electrons is the insulator's conduction edge less the channel's. By our own rule, the glass's valence edge passes over one filled level for every 20 anions, which in oxides usually puts it 0.2 to 0.7 eV under the highest, and with nitrogen can put it further. Its conduction edge passes over up to as many empty levels that are spread over fewer than ten atoms.", "run_times": ["r²SCAN and HSE06 on the channel's crystal (8 atoms): 8 s on 16 vCPUs (Intel Xeon).", "melt, quench and vibrations of the glass with PET-MAD, 6 runs (130 atoms): 993 to 3,132 s each on 4 vCPUs (AMD EPYC, Intel Xeon).", "r²SCAN relaxation of the glass in the DFT code, 6 runs (130 atoms): 230 to 452 s each on 16 vCPUs (Intel Xeon).", "levels of the glass in the DFT code, once with HSE06 and twice with dielectric-dependent PBE0, 6 runs (130 atoms): 553 to 973 s each on 16 vCPUs (AMD EPYC, Intel Xeon).", "melt and quench of the insulator on the channel with PET-MAD, 10 runs (297 atoms): 1,329 to 4,866 s each on 16 vCPUs (AMD EPYC).", "r²SCAN relaxation of the stack in the DFT code, 10 runs (393 atoms): 196 to 638 s each on 16 vCPUs (Intel Xeon)."]}